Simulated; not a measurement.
{"formula": "Na2Ag3F8", "space_group": "P-1", "property": "band gap", "method": {"name": "HSE06, without phonons or spin–orbit coupling", "program": "dft", "known_error": "We have no test on such magnets, and in our tests on 44 magnetic insulators of 3d metals HSE06 missed the measured gap by 0.7 eV on average."}, "notes": ["Whether the gap is direct is judged in the zone of the magnetic cell, which is twice as large as the crystal's primitive cell and folds its bands.", "The remaining notes are on the crystal's structure and ground state.", "r²SCAN can choose the wrong magnetic order, or give one to a crystal that really has none."], "caution": "The crystal's structure or ground state is in some doubt; see the notes after the results.", "structure": {"cell": {"a": 5.767, "b": 6.497, "c": 6.509, "alpha": 61.89, "beta": 69.58, "gamma": 72.89}, "sites": [["Na", "2i", 0.1435, 0.3024, 0.2676], ["Ag", "1a", 0, 0, 0], ["Ag", "2i", 0.4718, 0.7557, 0.2706], ["F", "2i", 0.0664, 0.8993, 0.3354], ["F", "2i", 0.1094, 0.3274, 0.8972], ["F", "2i", 0.3915, 0.4322, 0.3698], ["F", "2i", 0.4698, 0.9076, 0.8413]], "relaxed_in": "r²SCAN", "starting_structure": "a calculated one from the Alexandria database"}, "values": {"band_gap_eV": 2.72, "gap_type": "indirect", "least_direct_gap_eV": 2.78, "sizes_of_the_largest_moments_within_atomic_spheres_μB": {"Ag": 0.62, "F": 0.13}}, "ground_state": {"method": "r²SCAN", "program": "dft", "energy_above_hull_meV_per_atom": 57, "band_gap_eV": 0.98, "magnetic_order": "antiferromagnetic", "kind_of_order_is_decided_in_this_method": false}, "notes_on_the_results": {"notes": ["The remaining notes are on the crystal's structure and ground state.", "The crystal's relaxation began in space group C2/m with 13 atoms in the primitive cell, and didn't keep that symmetry.", "The magnetic order is undecided, since the lowest states are too close to rank with confidence.", "The gap depends on the order: in r²SCAN and on the same k-points, another state, with a net moment of 3.0 μB per formula unit, has a gap that is 0.13 eV narrower."]}, "run_times": {"this_property": ["HSE06 single point with band energies (26 atoms, 24 k-points, bands at 5 k-points, spin-polarised): 52 s on 16 vCPUs (AMD EPYC)."]}}